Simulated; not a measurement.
{"formula": "Rb3Ti3O(PO4)3(P2O7)", "space_group": "Pca2_1", "property": "a calculation that gave no result", "of": "relaxed structure and ground state", "method": {"name": "HSE06", "program": "VASP 6.6.1", "in_general": "The crystal is relaxed with density functional theory in VASP, a plane-wave PAW code, using HSE06, a hybrid functional with a quarter of exact exchange at short range, with spin. DFT starts from a learned potential's guess (PET-MAD or PET-OMat) where that lies near the starting structure, and from the starting structure too where the guess goes far. A few collinear magnetic orders are tried wherever a moment survives, and the relaxation keeps the starting symmetry unless such an order lowers it. All this is at 0 K, for perfectly ordered crystals, without zero-point energy, spin–orbit coupling, a Hubbard U or long-range dispersion forces. VASP gives the energies, forces and stresses, and our own optimiser moves the atoms and the cell, with the stress corrected for the finite cutoff."}, "notes": ["Its times may leave out other runs that it had begun."], "structure": {"relaxed_in": null, "starting_structure": "a measured one from the Crystallography Open Database", "before_relaxation": {"space_group": "Pca2_1", "cell": {"a": 18.281, "b": 6.293, "c": 14.773}, "sites": [["Rb", "4a", 0.1493, 0.1345, 0], ["Rb", "4a", 0.1544, 0.1315, 0.5541], ["Rb", "4a", 0.1751, 0.1556, 0.2783], ["Ti", "4a", 0.0444, 0.7429, 0.1531], ["Ti", "4a", 0.051, 0.7427, 0.3904], ["Ti", "4a", 0.1474, 0.7527, 0.7808], ["P", "4a", 0.0018, 0.246, 0.4208], ["P", "4a", 0.0098, 0.7555, 0.6241], ["P", "4a", 0.1029, 0.2556, 0.7772], ["P", "4a", 0.2228, 0.645, 0.1281], ["P", "4a", 0.2265, 0.6449, 0.4366], ["O", "4a", 0.0163, 0.7577, 0.0199], ["O", "4a", 0.0284, 0.7577, 0.5237], ["O", "4a", 0.0357, 0.4382, 0.1477], ["O", "4a", 0.0393, 0.0532, 0.1478], ["O", "4a", 0.0494, 0.4421, 0.396], ["O", "4a", 0.0506, 0.0568, 0.396], ["O", "4a", 0.054, 0.2557, 0.8624], ["O", "4a", 0.0594, 0.2524, 0.6902], ["O", "4a", 0.0672, 0.7606, 0.862], ["O", "4a", 0.071, 0.748, 0.269], ["O", "4a", 0.0819, 0.7624, 0.6776], ["O", "4a", 0.1481, 0.7482, 0.1167], ["O", "4a", 0.1518, 0.4552, 0.78], ["O", "4a", 0.1548, 0.0643, 0.7798], ["O", "4a", 0.1546, 0.7575, 0.4126], ["O", "4a", 0.2128, 0.7625, 0.887], ["O", "4a", 0.2221, 0.4075, 0.1323], ["O", "4a", 0.2277, 0.4116, 0.4312], ["O", "4a", 0.2347, 0.7253, 0.5399], ["O", "4a", 0.2357, 0.7586, 0.7039]]}}, "notes_on_the_results": {"notes": ["The cell is over our size limit for HSE06 in VASP, which counts its volume, electrons and k-points."]}, "run_times": {"this_calculation": ["The learned potential PET-MAD, first guess at the structure, which DFT may not use (124 atoms): 45 s on 4 vCPUs (AMD EPYC).", "VASP, r²SCAN single point, 2 runs (124 atoms): 3.8 h (12 k-points) and 5.8 h (4 k-points, spin-polarised, light settings) on 16 vCPUs (AMD EPYC).", "The learned potential PET-OMat, finite-difference Hessian to precondition DFT's relaxation (124 atoms): 53 s on 4 vCPUs (AMD EPYC).", "VASP, r²SCAN relaxation (124 atoms, 4 k-points, 4 steps): 3.8 h on 32 vCPUs (AMD EPYC).", "Together these used 275 vCPU-hours."]}}